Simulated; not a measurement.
{"formula": "TbOsGa3", "space_group": "Pm-3m", "property": "phonon-limited electrical resistivity", "method": {"name": "Harmonic phonons and their coupling to the electrons by linear response in r²SCAN, without spin–orbit coupling, and then the Boltzmann equation, whose result our own script scales to the converged plasma energy", "program": "our DFT code", "known_error": "In our tests it gave 0.35 to 1.6 times the measured resistivities of 37 compounds, and typically 0.85 times, but no crystal in those tests has 4f moments."}, "notes": ["The mesh of phonons stands for a supercell 13 Å wide. The electrons' smearing of 0.4 eV, with which the phonons were calculated, can hide a weak charge-density wave. For the sums over the Fermi surface, the phonons and their coupling were interpolated onto a much denser mesh.", "The wire is a square one along an edge of the cubic cell, whose walls scatter every electron diffusely. Wires in other directions may differ: in our two tests on cubic metals, they gave up to 7% more in NiAl, and about twice as much in ReO₃.", "The 4f moments of Tb, which would scatter the carriers too, are left out. Spin–orbit coupling is left out, which may matter with Os.", "In our tests on 20 superconductors, λ in r²SCAN was typically 1.5 times the value inferred from experiment.", "The remaining notes are on the crystal's structure and ground state.", "Tb is calculated as trivalent, with its 4f electrons held in the core, so their moment and levels are left out. Its PAW file is pslibrary's, regenerated with an added f projector that was set by agreement with VASP.", "The ground state's values with spin–orbit coupling are our DFT code's without it, plus the changes that VASP finds in r²SCAN, since our DFT code can't add it with our PAW files that hold 4f electrons in the core."], "caution": "Some of these results are doubtful; see the notes after them.", "values": {"resistivity_300K_microohm_cm": 46, "resistivity_rise_300K_percent_per_K": 0.35, "resistivity_77K_microohm_cm": 8.7, "resistivity_of_8nm_wire_along_best_of_three_axes_300K_microohm_cm": 78, "current_weighted_mean_free_path_300K_nm": 5.4, "drude_lifetime_300K_fs": 8.4, "electronic_thermal_conductivity_by_wiedemann_franz_300K_W_per_m_K": 16, "plasma_energy_eV": 3.6, "root_mean_square_fermi_speed_1e6_m_per_s": 0.45, "states_of_both_spins_at_fermi_level_per_eV_per_atom": 0.41, "electron_phonon_coupling_lambda": 0.52, "transport_electron_phonon_coupling": 0.51, "phonon_energy_below_which_half_of_the_transport_coupling_lies_meV": 13, "phonon_energy_below_which_half_of_the_resistivity_at_77K_lies_meV": 12}, "structure": {"cell": {"a": 6.395}, "sites": [["Tb", "3c", 0, 0.5, 0.5], ["Os", "3d", 0.5, 0, 0], ["Ga", "1b", 0.5, 0.5, 0.5], ["Ga", "8g", 0.2089, 0.2089, 0.2089]], "relaxed_in": "r²SCAN", "starting_structure": "a measured one from the Crystallography Open Database"}, "ground_state": {"method": "r²SCAN", "program": "our DFT code", "energy_above_hull_meV_per_atom": 8, "magnetic_order_without_4f_moments": "none"}, "notes_on_the_results": {"notes": ["The density of states is averaged over much less than 0.1 eV, and a mean over that range differs from it.", "In μΩ cm, the resistivity is 1207 times the transport coupling, λ_tr, over the square of the plasma energy in eV, times 0.97 for how fully 300 K excites the phonons, and times 0.97 for the rest: the current favours the states that scatter least, and the bands change within kT of the Fermi level. The rise with temperature and the value at 77 K are by Ziman's formula, which at 77 K lay 10 to 80% above the full Boltzmann equation in our tests.", "The mean free path isn't scaled to the converged plasma energy, and its convergence with the mesh for the Fermi surface wasn't checked. With an eighth of the points on the mesh for the Fermi surface, the resistivity comes out 2% higher, and the wire's differs by under 1%. The full mesh's density of states is within 3% of the converged one. There were 2 runs, in which the phonons' mesh, the k-points and the Fermi surface's mesh stood for supercells of the following widths. At 11, 33 and 89 Å, the softest phonons depended much on their interpolation, and λ was 0.52. The run at 13, 38 and 102 Å gave this result."]}, "run_times": {"this_property": ["Our DFT code, r²SCAN single point, 2 runs (15 atoms): 9 s (32 k-points) and 14 s (500 k-points) on 4 vCPUs (AMD EPYC).", "Our DFT code, r²SCAN relaxation (15 atoms, 128 k-points, 4 steps): 17 s on 4 vCPUs (AMD EPYC).", "Our DFT code, r²SCAN DFPT electron–phonon coupling with its ground state, Boltzmann resistivity and Eliashberg equations (15 atoms, 108 k-points, 4-point q-mesh, 2,048-point fine k- and q-mesh): 27 min on 32 vCPUs (AMD EPYC).", "Our DFT code, r²SCAN DFPT electron–phonon coupling with its ground state, Boltzmann resistivity and Eliashberg equations (15 atoms, 6×6×6 k-mesh, 2×2×2 q-mesh, 16×16×16 fine k- and q-mesh): 13 min on 60 vCPUs (AMD EPYC).", "Together these used 27 vCPU-hours."]}}